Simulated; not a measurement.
{"formula": "Ta2CS2", "space_group": "R-3m", "property": "relaxed structure and formation energy", "method": {"name": "r²SCAN+rVV10", "program": "dft", "known_error": "On layered crystals in our tests, it missed measured formation enthalpies by 0.08 eV per atom and volumes by 1.9% on average. Its competing phases and elements may have used any of our builds. Put on one zero, their energies agreed within 0.13 meV per atom in nine of ten, but about one magnetic run in fifty ended in another state."}, "notes": ["A learned potential took the relaxation's first steps, and DFT finished it. No distortion of lower symmetry was looked for, except any that an order of spins or orbitals brings, so the crystal may be unstable against one.", "The values with spin–orbit coupling rest on a further run, with no atom moved. All the others leave it out.", "The hull is built from a list of measured and predicted phases of these elements, in the same method. Most of those were relaxed by a learned potential and then loosely by DFT, which in a few left the potential's cell as it was.", "In our tests the cohesive energies of 22 transition metals missed by 0.4 eV per atom on average, and a compound carries its elements' errors in proportion.", "The states at the Fermi level are averaged over about 0.1 eV.", "The formation energy is relative to bcc Ta, graphite and orthorhombic S₈.", "A real form can lie above another if it is made at high pressure or temperature. DFT can also misrank two forms, as r²SCAN puts rutile above anatase, and hcp Co above bcc."], "caution": "Some of these results are doubtful; see the notes after them.", "values": {"formation_energy_eV_per_atom": -1.08, "energy_above_hull_meV_per_atom": 16, "cohesive_energy_eV_per_atom": 7.19, "band_gap_eV": 0.0, "states_at_fermi_level_per_eV_per_atom": 0.28, "unenhanced_sommerfeld_coefficient_mJ_per_K2_per_mol_of_atoms": 0.65, "density_g_per_cm3": 9.09, "volume_Å3_per_atom": 16.0, "magnetic_order": "none", "formation_energy_with_spin_orbit_eV_per_atom": -1.074, "band_gap_with_spin_orbit_eV": 0.0, "states_at_fermi_level_with_spin_orbit_per_eV_per_atom": 0.28, "dimensions_of_bonding": 2, "is_polar": false, "nearest_neighbours_Å": {"Ta–C": 2.23, "Ta–S": 2.48}, "neighbours": {"Ta": "3 C at 2.23 Å and 3 S at 2.48 Å [TaC₃S₃ octahedron, angles 83 to 95°]", "C": "6 Ta at 2.23 Å", "S": "3 Ta at 2.48 Å"}, "shortest_distances_of_other_pairs_Å": {"Ta–Ta": 3.02}, "lowest_mixture_of_other_formulas": [{"formula": "Ta3S5", "space_group": "P1", "share_of_atoms": 0.64, "formation_energy_eV_per_atom": -1.266, "structure_is_by_analogy": true}, {"formula": "TaC", "space_group": "Fm-3m", "share_of_atoms": 0.32, "formation_energy_eV_per_atom": -0.721, "structure_is_from": "the Materials Project"}, {"formula": "C", "share_of_atoms": 0.04}], "energy_above_that_mixture_meV_per_atom": -39}, "structure": {"cell": {"a": 3.277, "c": 25.807}, "sites": [["Ta", "6c", 0, 0, 0.3791], ["C", "3a", 0, 0, 0], ["S", "6c", 0, 0, 0.2255]], "relaxed_in": "r²SCAN+rVV10", "before_relaxation": {"source": "a calculated one from the Alexandria database", "space_group": "C2/m", "cell": {"a": 5.697, "b": 3.29, "c": 9.947, "beta": 102.43}, "sites": [["Ta", "4i", 0.2874, 0, 0.8779], ["C", "2a", 0, 0, 0], ["S", "4i", 0.4421, 0, 0.2894]]}}, "notes_on_the_results": {"notes": ["The crystal's relaxation moved far from the starting structure.", "The crystal's relaxation began in space group C2/m with 5 atoms in the primitive cell, and ended within 0.03 Å of the higher symmetry of space group R-3m.", "Through its 3 C and 3 S, Ta shares edges with 9 Ta, and corners with 3 Ta (Ta–C–Ta 180°).", "The strongest bonds, judged by their lengths, form layers, and the shortest contact between those is S–S at 3.58 Å.", "The crystal lies 16 meV per atom above another structure of this formula, one from our own calculations in space group P3m1. That structure has a formation energy of −1.096 eV per atom and 15.8 Å³ per atom, and is listed with 5 atoms in its primitive cell. On its own mesh of k-points, that structure's gap is zero in r²SCAN+rVV10.", "The relaxed crystal is itself among the listed phases, one from the Materials Project, and the Materials Project or the COD lists a sample in that entry's space group, which needn't be the relaxed crystal's.", "No lower state came from starting with parallel spins.", "Its electrons could fill whole bands, but these overlap the next by at least 1.18 eV."]}, "run_times": {"relaxation_and_ground_state": ["The learned potential PET-MAD, first guess at the structure, which DFT may not use (5 atoms): 11 s on 4 vCPUs (Intel Xeon).", "r²SCAN+rVV10 single point, 4 runs (5 atoms): from 8 s (98 k-points, spin-polarised) to 14 s (405 k-points, spin-polarised, light settings) on 4 vCPUs, summing to 44 s.", "r²SCAN+rVV10 relaxation, 3 runs (5 atoms): from 11 s (432 k-points, 11 steps) to 21 s (1,125 k-points, 7 steps) on 16 vCPUs (AMD EPYC), summing to 43 s.", "r²SCAN+rVV10 single point with band energies (5 atoms, 576 k-points, bands at 761 k-points): 7 s on 16 vCPUs (AMD EPYC).", "r²SCAN+rVV10 single point with density of states (5 atoms, 225 k-points, 1,800-point k-mesh for the density of states): 6 s on 16 vCPUs (AMD EPYC).", "r²SCAN+rVV10+SOC single point with density of states (5 atoms, 225 k-points, 1,800-point k-mesh for the density of states): 15 s on 16 vCPUs (AMD EPYC).", "Together these used 23 vCPU-minutes."]}}